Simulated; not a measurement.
{"formula": "LaGaO2S", "space_group": "P4mm", "property": "relaxed structure and formation energy", "method": {"name": "r²SCAN", "program": "dft", "known_error": "On oxides and halides in our tests, it missed measured formation enthalpies by 0.07 eV per atom and volumes by 1% on average. Its competing phases and elements may have used one too. Put on one zero, their energies agreed within 0.13 meV per atom in nine of ten, but about one magnetic run in fifty ended in another state."}, "notes": ["A learned potential took the relaxation's first steps, and DFT finished it. No distortion of lower symmetry was looked for, except any that an order of spins or orbitals brings, so the crystal may be unstable against one.", "The hull is built from a list of measured and predicted phases of these elements, in the same method. Most of those were relaxed by a learned potential and then loosely by DFT, which in a few left the potential's cell as it was.", "Our list of phases has no other structure of this formula, so none was compared.", "The gap in r²SCAN is typically 20 to 30% too narrow, by our tests."], "structure": {"cell": {"a": 3.858, "c": 5.664}, "sites": [["La", "1a", 0, 0, 0], ["Ga", "1b", 0.5, 0.5, 0.3632], ["O", "2c", 0.5, 0, 0.2541], ["S", "1b", 0.5, 0.5, 0.7605]], "relaxed_in": "r²SCAN", "before_relaxation": {"source": "a calculated one from the Open Quantum Materials Database", "space_group": "P4mm", "cell": {"a": 3.864, "c": 5.594}, "sites": [["La", "1a", 0, 0, 0], ["Ga", "1b", 0.5, 0.5, 0.3676], ["O", "2c", 0.5, 0, 0.2544], ["S", "1b", 0.5, 0.5, 0.769]]}}, "values": {"formation_energy_eV_per_atom": -2.492, "energy_above_hull_meV_per_atom": 80, "cohesive_energy_eV_per_atom": 5.57, "band_gap_eV": 1.83, "gap_is_direct": true, "least_direct_gap_eV": 1.83, "density_g_per_cm3": 5.37, "volume_Å3_per_atom": 16.86, "magnetic_order": "none", "dimensions_of_bonding": 3, "is_polar": true, "nearest_neighbours_Å": {"Ga–O": 2.03, "Ga–S": 2.25, "La–O": 2.41}, "neighbours": {"La": "4 O at 2.41 Å and 4 S at 3.05 Å", "Ga": "4 O at 2.03 Å and 1 S at 2.25 Å [GaO₄S square pyramid]", "O": "2 Ga at 2.03 Å (144° apart) and 2 La at 2.41 Å", "S": "1 Ga at 2.25 Å and 4 La at 3.05 Å"}, "shortest_distances_of_other_pairs_Å": {"La–Ga": 3.42, "La–La": 3.86, "Ga–Ga": 3.86}, "lowest_mixture_of_other_formulas": [{"formula": "Ga2O3", "space_group": "C2/m", "share_of_atoms": 0.333, "formation_energy_eV_per_atom": -2.087, "structure_is_from": "the Materials Project"}, {"formula": "La2O2S", "space_group": "P-3m1", "share_of_atoms": 0.333, "formation_energy_eV_per_atom": -3.46, "structure_is_from": "the Materials Project"}, {"formula": "LaGaOS2", "space_group": "Pca2_1", "share_of_atoms": 0.333, "formation_energy_eV_per_atom": -2.168, "structure_is_by_analogy": true}], "energy_above_that_mixture_meV_per_atom": 80}, "notes_on_the_results": {"notes": ["Through its 4 O and 4 S, La shares faces with 4 La, edges with 4 Ga, and corners with 4 La and 4 Ga. Through its 4 O and 1 S, Ga shares edges with 4 La, and corners with 4 La and 4 Ga (Ga–O–Ga 144°).", "The formation energy is relative to double hcp La, α-Ga, O₂ molecules and orthorhombic S₈.", "No moments survive from a start with parallel spins.", "The band gap is direct, at Γ."]}, "run_times": {"relaxation_and_ground_state": ["The learned potential PET-MAD, first guess at the structure, which DFT may not use (5 atoms): 16 s on 4 vCPUs (AMD EPYC).", "r²SCAN single point, 2 runs (5 atoms): 7 s (100 k-points, spin-polarised) and 9 s (490 k-points) on 4 vCPUs (AMD EPYC).", "r²SCAN relaxation (5 atoms, 100 k-points, 4 steps): 8 s on 4 vCPUs (AMD EPYC).", "r²SCAN single point with band energies, 2 runs (5 atoms, 100 k-points): 6 s (bands at 3 k-points) and 9 s (bands at 88 k-points) on 4 vCPUs (AMD EPYC).", "Together these used 3.7 vCPU-minutes."]}}